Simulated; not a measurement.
{"formula": "CrSbSe3", "space_group": "P2_1/m", "property": "refractive index and optical absorption", "method": {"name": "r²SCAN+rVV10 by independent particles, moved to HSE06's gap, without excitons, local fields, phonons or spin–orbit coupling", "program": "dft", "known_error": "We have no test on magnets, and in our tests on 54 other crystals with direct gaps over 1.2 eV, it missed the refractive index measured below the gap by 3% on average."}, "notes": ["In a magnet one shift for all transitions is crude, and those within an ion's own shell, which colour many such crystals, are missing. Local fields would lower the index and the absorption most for light polarised perpendicular to its layers. In our tests on four layered semiconductors, that index less the one within the layers was 0.2 to 0.6 too high, so a large birefringence may be half the real one, and a small one many times too small or of the wrong sign. If p, d or f levels of Sb form a band edge, spin–orbit coupling mixes them, which can brighten a weak or forbidden transition, though not one that parity forbids, and can shrink the spread between polarisations.", "HSE06 can open a false gap in a magnetic chalcogenide, pnictide or intermetallic compound of V, Cr, Fe, Co or Ni that is really a metal, or make a real gap far too wide: in one of our tests three times the measured one.", "The onsets share the error of HSE06's gap. In our tests on 44 magnetic insulators of 3d metals, HSE06 missed the measured gap, mostly an edge of absorption, by 0.7 eV on average, and was usually too wide.", "Coordinates of k are in the reciprocal axes of the conventional cell.", "The remaining notes are on the crystal's structure and ground state.", "r²SCAN+rVV10 can choose the wrong magnetic order, or give one to a crystal that really has none."], "caution": "The crystal's structure or ground state is in some doubt; see the notes after the results.", "values": {"refractive_index_at_long_wavelengths": 3.86, "electronic_permittivity": 14.9, "refractive_index_at_589_nm": 3.94, "refractive_index_at_589_nm_by_polarisation": {"nearly perpendicular to the ab plane": 3.69, "along b": 3.96, "at 7° from a": 4.16}, "birefringence_at_long_wavelengths": 0.63, "birefringence_at_589_nm": 0.465, "abbe_number": null, "onset_of_direct_absorption_at_1_per_μm_eV": 0.7, "onset_above_band_gap_eV": 0.27, "onset_of_direct_absorption_at_10_per_μm_eV": 1.05, "direct_absorption_at_589_nm_per_μm": 28, "efficiency_of_an_ideal_solar_cell_0.5_μm_thick_by_direct_absorption_percent": 9.4}, "structure": {"cell": {"a": 6.75, "b": 3.789, "c": 9.477, "beta": 90.03}, "sites": [["Cr", "2e", 0.0733, 0.25, 0.3312], ["Sb", "2e", 0.4179, 0.25, 0.6987], ["Se", "2e", 0.0713, 0.25, 0.8242], ["Se", "2e", 0.3858, 0.25, 0.1601], ["Se", "2e", 0.7942, 0.25, 0.5121]], "relaxed_in": "r²SCAN+rVV10", "starting_structure": "a calculated one from the Alexandria database"}, "ground_state": {"method": "r²SCAN+rVV10", "program": "dft", "energy_above_hull_meV_per_atom": 46, "magnetic_order": "ferromagnetic", "kind_of_order_is_decided_in_this_method": false}, "notes_on_the_results": {"notes": ["Every transition is moved up by 0.28 eV, which makes the least direct gap 0.63 eV, as in HSE06. The band gap in HSE06 is 0.42 eV, and without a phonon or the flip of a spin nothing is absorbed between the two.", "The transition across r²SCAN+rVV10's least direct gap, at a point near k = (0.23, 0, 0.17), is weak: its Kane energy 2|p|²/m is 0.68 eV, as a mean over polarisations. The first transition at that point whose mean Kane energy is 1 eV or more lies 1.40 eV higher.", "Some polarisation reaches 1 per μm at 0.64 eV, and at 0.91 eV all of them do, a spread of 0.27 eV. The first polarisation lies at 12° from a and the last at 6° from c, 84° apart.", "Up to 8 eV, the mean ε₂, smoothed by 0.1 eV, has peaks of 8.0 at 1.1 eV and 15 at 4.1 eV.", "Light of 589 nm lies above the direct gap, so the index there is the real part of a complex one, which we haven't tested and which can change fast with the wavelength. The mean index doesn't rise from 656 nm to 486, where it is 4.09 and 3.87, so it has no Abbe number.", "Sunlight (AM1.5G) offers 66.8 mA/cm² above the band gap of 0.42 eV, of which a film 500 nm thick on a mirror, with no reflection at its front, absorbs 58.9 by direct transitions. With only the radiative loss of a perfect absorber with that gap, a film's efficiency would be 9.4%.", "The remaining notes are on the crystal's structure and ground state.", "The crystal lies 46 meV per atom above another structure of this formula, one from the Materials Project in space group Pnma.", "The magnetic order is undecided, since the lowest states are too close to rank with confidence.", "The gap depends on the order: in r²SCAN+rVV10 and on the same k-points, another state, with opposed spins and no net moment, has a gap that is 0.22 eV wider.", "Calculated moments can open a gap as narrow as this crystal's in one that is really a metal, as r²SCAN's do in TaSe₂, though a real gap may also be wider."]}, "run_times": {"this_property": ["HSE06 single point with band energies, 4 runs (10 atoms, 30 k-points, spin-polarised): from 41 s (bands at 11 k-points) to 46 s (bands at 10 k-points) on 16 vCPUs (AMD EPYC), summing to 2.9 min.", "PBEsol+U single point, 6 runs (10 atoms, 18 k-points, spin-polarised): 8 to 13 s each on 4 vCPUs, summing to 59 s.", "PBEsol+U search for the lowest filling of the orbitals (10 atoms, 18 k-points, spin-polarised, light settings): 9 s on 4 vCPUs (Intel Xeon).", "r²SCAN+rVV10 single point with independent-particle optics (10 atoms, 160 k-points, 40-point k-mesh for the optics, 135 bands, k·p interpolation between the k-points, spin-polarised): 36 s on 16 vCPUs (AMD EPYC).", "r²SCAN+rVV10 single point with independent-particle optics (10 atoms, 160 k-points, 1 k-point for the optics, 24 empty bands, spin-polarised): 36 s on 16 vCPUs (AMD EPYC).", "Together these used 70 vCPU-minutes."]}}